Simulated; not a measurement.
{"formula": "Ba8Bi5S", "space_group": "I-4", "property": "orbital make-up of the electronic states", "method": {"name": "r²SCAN+rVV10, with Löwdin's projections of the states", "program": "our DFT code", "known_error": "In our tests on 61 crystals, our DFT code and VASP agreed within 0.05 eV on a centre and 1 point on a share nine times in ten, but another choice of orbitals often changes a share by 10 to 60% of itself, and typically moves a centre by 0.1 eV, or by 0.3 for an early metal's d and 0.7 for a metal's p."}, "notes": ["Our DFT code projects the states on free atoms' orbitals, made orthogonal by Löwdin's method, and our own script averages over energy, so counts and shares are approximate.", "A shell's centre is the mean energy of the middle 80% of its filled states, over all its element's atoms, and its marks are the means around their 10% and 90% points. Its count includes its share of the bonds, so a formally empty shell has one too.", "Energies are from the Fermi level, and states are counted down to −17 eV. A shell may have gaps between its marks, so its centre is a mean and needn't be a level. Weight in a distant band can pull a mark far out, and the centre too.", "Densities of states are of both spins, and are converged to about 5%, except beside narrow peaks and in dips. Those at the Fermi level are averaged over about 0.1 eV, so beside a steep edge they take in its tail.", "The rest of the states lies in shells that aren't named, such as most elements' outer s, or in no orbital, as between the atoms. Most metals' empty p shells aren't projected on, so their neighbours' counts and shares take in part of that weight.", "The empty d shell of Ba is projected on for the shares, and not for the counts.", "The d shell of Ba is wide enough to take in part of the neighbours' states, so its weight at the Fermi level can be too high.", "These states are calculated without spin–orbit coupling, which would split Ba 5p and Bi 6p."], "caution": "The crystal's structure or ground state is in some doubt; see the notes after the results.", "structure": {"cell": {"a": 10.419, "c": 10.521}, "sites": [["Ba", "8g", 0.0673, 0.1931, 0.2985], ["Ba", "8g", 0.0738, 0.3238, 0.9461], ["Bi", "2a", 0, 0, 0], ["Bi", "8g", 0.1248, 0.2499, 0.6236], ["S", "2c", 0, 0.5, 0.25]], "relaxed_in": "r²SCAN+rVV10", "starting_structure": "a calculated one from the Alexandria database"}, "values": {"filled_shells": {"Ba 5p": {"electrons_per_atom": 6.0, "centre_eV": -13.45, "lower_mark_eV": -13.8, "upper_mark_eV": -13.2}, "Bi 6s": {"electrons_per_atom": 1.8, "centre_eV": -9.37, "lower_mark_eV": -10.0, "upper_mark_eV": -9.2}, "Bi 6p": {"electrons_per_atom": 4.8, "centre_eV": -0.83, "lower_mark_eV": -1.7, "upper_mark_eV": -0.2}, "S 3p": {"electrons_per_atom": 5.4, "centre_eV": -2.48, "lower_mark_eV": -2.6, "upper_mark_eV": -1.8}}, "states_at_the_fermi_level_per_eV_per_atom": 0.62, "mean_states_per_eV_per_atom_in_ranges_from_the_fermi_level": {"−1.5 to 0 eV": 1.19, "−0.3 to 0 eV": 1.11, "0 to 0.3 eV": 0.24, "0 to 1.5 eV": 0.051}, "shares_at_the_fermi_level_percent": {"Bi 6p": 72, "Ba 5d": 23, "S 3p": 1, "the rest": 4}, "states_at_the_fermi_level_per_eV_per_atom_of_its_element": {"Ba 5d": 0.25, "Bi 6s": 0.005, "Bi 6p": 1.25, "S 3p": 0.045}}, "ground_state": {"method": "r²SCAN+rVV10", "program": "our DFT code", "energy_above_hull_meV_per_atom": 29, "magnetic_order": "none"}, "notes_on_the_results": {"notes": ["Within 1.5 eV of the Fermi level the density of states, per eV and atom and averaged over about 0.1 eV, is highest (1.59) at −0.70 eV. It stays above half of that from −1.33 to −0.03 eV. Unaveraged, it is under 0.002, as in a gap or a very light band, from about +0.33 to +1.38 eV.", "The remaining notes are on the crystal's structure and ground state.", "The ground state's Fermi level lies about 0.3 eV below a gap of about 1.0 eV, with 1 hole between them for every 14 atoms.", "Spin–orbit coupling takes the ground state's density of states at the Fermi level from 0.62 to 0.34 per eV per atom. So large a change may come from a sharp peak, and is then unreliable."]}, "run_times": {"this_property": ["Our DFT code, r²SCAN+rVV10 single point with density of states, 2 runs (14 atoms, 5×5×5 k-mesh, 9×9×9 k-mesh for the density of states): 81 s to 1.8 min each on 16 vCPUs (AMD EPYC).", "Of these, the runs added for the analysis of the shells (methods run: r²SCAN+rVV10) used 22 vCPU-minutes.", "Of these, the runs added for the analysis of the Fermi level (methods run: r²SCAN+rVV10) used 28 vCPU-minutes.", "A calculation may also rest on runs that weren't added for it."]}}